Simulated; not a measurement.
{"material": "amorphous Hf₀.₉Sc₀.₁O₁.₆₇N₀.₁₉ on GaN", "family": "amorphous insulators on GaN and silicon carbide", "design": {"channel": "GaN", "host": "Hf", "guest": "Sc", "share": 0.1, "nitrogen": 0.1}, "what": "one cell of amorphous Hf₀.₉Sc₀.₁O₁.₆₇N₀.₁₉", "formula": "Hf32Sc4N6O61", "method": "Quenched from the melt with the learned potential PET-MAD, which also gave the vibrations, and relaxed with its cell in r²SCAN (our DFT code). The gap with vibrations is from one snapshot, so its difference from the gap at rest is noisy. A gap is at Γ. It passes over one filled level for every 20 anions, and up to as many empty ones that are spread over fewer than ten atoms. The optical permittivity is from r²SCAN in VASP.", "check_against_measurements": {"summary": "Barriers for holes were compared with 18 photoemission values from three groups, mostly of simple oxides on GaN. A change of insulator within one group's values was 0.63 eV off, against 1.03 eV for predicting no change, but among the metal oxides alone it was hardly better than predicting no change. Barriers for electrons failed the same check (1.6 eV off, no better than no change), and oxynitrides, the interface's own dipole and the other properties are unchecked.", "properties": {"barrier for holes": {"bar": "missed, with an error in a change of 0.63 eV, where 0.5 was allowed and predicting no change gives 1.03", "least_change_taken_as_resolved": "0.65 eV"}}, "failed": {"barrier for electrons": "an error in a change of 1.63 eV, against a bar of 0.50 and 1.60 for predicting no change"}}, "known_limit": "Against 12 measured cases on GaN and SiC, ten of this method's conduction edges were within about 0.8 eV, as often high as low. MgO's was about 3 eV too low, and that of an oxide of Al and Ti 1.5 eV too high. So a change in the barrier for electrons between insulators was no better than predicting none.", "caveats": ["By our own rule, a cell is partly crystallised if its cations' strongest Bragg peak is over half a perfect crystal's. Glassy ones have 0.15 to 0.4 of it, and some lie between.", "The hybrid's gaps of these glasses can miss those of real films by about 2 eV either way. Silica's is 9.9 eV against a measured 8.9 (Afanas'ev and Stesmans, 2000), and MgO's barriers on GaN are 2.3 eV for holes and 0.1 for electrons, against a measured 1.2 and 2.8 (Supardan and colleagues, 2019)."], "quench_ps": 14.1, "partly_crystallised": false, "density_g_cm3": 8.444, "optical_permittivity_zz": 4.312, "gap_ev": {"r2scan": 3.773, "hse06": 4.722, "dielectric_dependent_pbe0": 5.313, "dielectric_dependent_pbe0_with_vibrations": 5.161}, "cations": {"Hf": {"anions_around": 6.156, "median_bond_angstrom": 2.103}, "Sc": {"anions_around": 6.5, "median_bond_angstrom": 2.137}}, "largest_force_left_ev_angstrom": 0.02, "structure_from_learned_potential": {"lattice_angstrom": [[11.133, 0.0, 0.0], [0.0, 11.133, 0.0], [0.0, 0.0, 11.133]], "sites_fractional": [["O", 0.0621, 0.7695, 0.1355], ["Hf", 0.4715, 0.4382, 0.3679], ["Hf", 0.5296, 0.2082, 0.6503], ["Hf", 0.7349, 0.3409, 0.2191], ["O", 0.4573, 0.649, 0.9535], ["O", 0.1382, 0.4451, 0.2274], ["O", 0.1355, 0.3541, 0.4744], ["Hf", 0.6274, 0.0467, 0.392], ["Hf", 0.1885, 0.1965, 0.3795], ["Sc", 0.5992, 0.717, 0.8581], ["O", 0.538, 0.8647, 0.9731], ["O", 0.0998, 0.2289, 0.7171], ["Hf", 0.9806, 0.8903, 0.027], ["Hf", 0.2033, 0.0794, 0.042], ["O", 0.815, 0.7636, 0.2136], ["O", 0.2614, 0.7387, 0.2994], ["O", 0.7146, 0.4977, 0.1359], ["O", 0.2763, 0.6288, 0.0792], ["Hf", 0.3135, 0.5324, 0.9007], ["O", 0.6701, 0.1175, 0.7508], ["Hf", 0.6863, 0.9064, 0.0715], ["Hf", 0.6368, 0.7362, 0.2942], ["O", 0.1986, 0.9767, 0.6721], ["O", 0.9857, 0.5652, 0.4659], ["N", 0.3791, 0.8716, 0.8205], ["Sc", 0.7847, 0.1609, 0.9404], ["O", 0.4503, 0.1638, 0.8159], ["Sc", 0.5322, 0.5603, 0.1054], ["O", 0.8855, 0.328, 0.8695], ["Hf", 0.0695, 0.3511, 0.8607], ["N", 0.1852, 0.005, 0.4005], ["O", 0.8605, 0.256, 0.1095], ["Hf", 0.8173, 0.6342, 0.066], ["N", 0.3023, 0.8192, 0.5388], ["O", 0.8908, 0.0685, 0.8201], ["O", 0.4061, 0.3404, 0.609], ["O", 0.6309, 0.2006, 0.4974], ["Hf", 0.1034, 0.5837, 0.1066], ["O", 0.1861, 0.187, 0.1904], ["O", 0.5985, 0.4593, 0.4905], ["N", 0.6326, 0.3572, 0.6973], ["O", 0.9752, 0.9875, 0.6234], ["Hf", 0.5316, 0.9884, 0.8236], ["O", 0.7258, 0.9571, 0.52], ["O", 0.7537, 0.6884, 0.4262], ["O", 0.0951, 0.7387, 0.6471], ["Hf", 0.2714, 0.7673, 0.7184], ["O", 0.0088, 0.2205, 0.3358], ["O", 0.6502, 0.8647, 0.7515], ["Hf", 0.9739, 0.5975, 0.6401], ["O", 0.5467, 0.7902, 0.447], ["N", 0.1133, 0.9504, 0.9242], ["Hf", 0.0985, 0.8902, 0.5388], ["O", 0.565, 0.3385, 0.2483], ["O", 0.5972, 0.6477, 0.6828], ["O", 0.3493, 0.6008, 0.7229], ["O", 0.1641, 0.4365, 1.0], ["O", 0.0263, 0.8244, 0.3806], ["O", 0.6562, 0.3066, 0.9563], ["Hf", 0.3422, 0.7962, 0.9851], ["O", 0.9678, 0.582, 0.9856], ["O", 0.0541, 0.0052, 0.1599], ["O", 0.453, 0.0424, 0.3913], ["O", 0.6321, 0.7154, 0.1058], ["O", 0.8316, 0.4776, 0.6655], ["Hf", 0.343, 0.0019, 0.5284], ["Hf", 0.477, 0.2949, 0.9318], ["Hf", 0.269, 0.3425, 0.1451], ["Hf", 0.9156, 0.1266, 0.2135], ["O", 0.2628, 0.3712, 0.8131], ["O", 0.2863, 0.9246, 0.1139], ["Hf", 0.2213, 0.3323, 0.6334], ["Sc", 0.0103, 0.414, 0.3555], ["O", 0.8494, 0.7296, 0.6409], ["Hf", 0.4923, 0.4986, 0.653], ["O", 0.3429, 0.2035, 0.0294], ["Hf", 0.1698, 0.8811, 0.2592], ["O", 0.2729, 0.1761, 0.5436], ["O", 0.846, 0.0166, 0.0723], ["Hf", 0.915, 0.6908, 0.3469], ["O", 0.8191, 0.3875, 0.3685], ["O", 0.8556, 0.2222, 0.5857], ["Hf", 0.7502, 0.361, 0.5461], ["N", 0.4995, 0.602, 0.2823], ["O", 0.3784, 0.5443, 0.4946], ["O", 0.4792, 0.4503, 0.838], ["O", 0.6382, 0.0568, 0.9759], ["O", 0.8189, 0.8044, 0.9794], ["O", 0.7172, 0.5845, 0.9097], ["Hf", 0.3828, 0.706, 0.4212], ["O", 0.409, 0.4255, 0.0548], ["O", 0.0978, 0.1861, 0.9385], ["O", 0.4854, 0.0265, 0.6363], ["Hf", 0.6894, 0.7781, 0.5908], ["Hf", 0.0711, 0.0589, 0.7807], ["Hf", 0.8106, 0.0691, 0.6491], ["O", 0.2182, 0.6966, 0.8825], ["O", 0.9449, 0.5653, 0.223], ["O", 0.6326, 0.9191, 0.2474], ["O", 0.3301, 0.3238, 0.3159], ["O", 0.7519, 0.1396, 0.2871], ["O", 0.0795, 0.4695, 0.7163], ["Hf", 0.7414, 0.4248, 0.8267]]}, "structure_after_r2scan": {"lattice_angstrom": [[11.056, -0.158, 0.232], [-0.158, 10.979, 0.178], [0.232, 0.178, 11.272]], "sites_fractional": [["O", 0.0722, 0.7555, 0.1759], ["Hf", 0.4631, 0.4209, 0.3877], ["Hf", 0.5305, 0.205, 0.6522], ["Hf", 0.732, 0.3339, 0.2208], ["O", 0.4726, 0.6453, 0.9498], ["O", 0.1318, 0.4513, 0.2153], ["O", 0.1281, 0.3563, 0.4631], ["Hf", 0.6354, 0.0506, 0.3929], ["Hf", 0.1762, 0.195, 0.3783], ["Sc", 0.6289, 0.7195, 0.8652], ["O", 0.5399, 0.8623, 0.9763], ["O", 0.1126, 0.2302, 0.7098], ["Hf", 0.9701, 0.8616, 0.0368], ["Hf", 0.1901, 0.0682, 0.0378], ["O", 0.8268, 0.7769, 0.1921], ["O", 0.2889, 0.7544, 0.3083], ["O", 0.6923, 0.4882, 0.1336], ["O", 0.2943, 0.6256, 0.094], ["Hf", 0.3256, 0.5316, 0.8965], ["O", 0.6654, 0.1108, 0.7421], ["Hf", 0.6827, 0.9117, 0.079], ["Hf", 0.6311, 0.7283, 0.3065], ["O", 0.1945, 0.9722, 0.6779], ["O", 0.9897, 0.5686, 0.4437], ["N", 0.3653, 0.8885, 0.8396], ["Sc", 0.796, 0.166, 0.9479], ["O", 0.4523, 0.1646, 0.8227], ["Sc", 0.5077, 0.5626, 0.1201], ["O", 0.8941, 0.3403, 0.8626], ["Hf", 0.0801, 0.3507, 0.843], ["N", 0.1839, 0.0053, 0.4046], ["O", 0.8694, 0.2619, 0.1047], ["Hf", 0.8037, 0.6309, 0.0698], ["N", 0.2969, 0.8193, 0.5496], ["O", 0.8857, 0.0836, 0.8128], ["O", 0.417, 0.3358, 0.5928], ["O", 0.6383, 0.202, 0.4996], ["Hf", 0.1118, 0.5937, 0.0931], ["O", 0.146, 0.1884, 0.176], ["O", 0.5958, 0.4732, 0.495], ["N", 0.6343, 0.3557, 0.6948], ["O", 0.9748, 0.9931, 0.6263], ["Hf", 0.5318, 0.9871, 0.8261], ["O", 0.7284, 0.9594, 0.5183], ["O", 0.7666, 0.6966, 0.4121], ["O", 0.094, 0.7351, 0.6629], ["Hf", 0.2647, 0.7803, 0.7354], ["O", 0.9949, 0.2165, 0.3424], ["O", 0.6448, 0.8619, 0.7443], ["Hf", 0.9785, 0.5969, 0.6172], ["O", 0.5462, 0.7655, 0.4664], ["N", 0.094, 0.9429, 0.9273], ["Hf", 0.0909, 0.8849, 0.5485], ["O", 0.5647, 0.3191, 0.2794], ["O", 0.6217, 0.6331, 0.6956], ["O", 0.3688, 0.623, 0.7298], ["O", 0.1603, 0.4424, 0.9866], ["O", 0.0328, 0.8184, 0.3935], ["O", 0.666, 0.3053, 0.9531], ["Hf", 0.3583, 0.7957, 0.9955], ["O", 0.9746, 0.6694, 0.9949], ["O", 0.0505, 0.9855, 0.1612], ["O", 0.4604, 0.0396, 0.3954], ["O", 0.6264, 0.7103, 0.1224], ["O", 0.8334, 0.4834, 0.6542], ["Hf", 0.339, 0.0061, 0.528], ["Hf", 0.486, 0.2838, 0.9424], ["Hf", 0.2557, 0.3384, 0.1374], ["Hf", 0.9325, 0.1294, 0.2025], ["O", 0.2635, 0.3946, 0.7878], ["O", 0.2851, 0.9239, 0.1108], ["Hf", 0.226, 0.3479, 0.6102], ["Sc", 0.0036, 0.4116, 0.3467], ["O", 0.8612, 0.7379, 0.6217], ["Hf", 0.4975, 0.4983, 0.6604], ["O", 0.335, 0.1967, 0.0347], ["Hf", 0.1786, 0.8811, 0.2688], ["O", 0.2674, 0.1828, 0.5319], ["O", 0.8476, 0.0144, 0.071], ["Hf", 0.9286, 0.6952, 0.3187], ["O", 0.8126, 0.3902, 0.3614], ["O", 0.86, 0.2355, 0.5827], ["Hf", 0.7482, 0.3677, 0.5406], ["N", 0.4894, 0.5875, 0.3013], ["O", 0.3445, 0.5238, 0.5101], ["O", 0.4819, 0.4369, 0.8383], ["O", 0.6374, 0.0631, 0.9794], ["O", 0.7873, 0.8074, 0.9694], ["O", 0.7377, 0.5792, 0.9089], ["Hf", 0.3738, 0.6951, 0.4432], ["O", 0.408, 0.4181, 0.0525], ["O", 0.0993, 0.1837, 0.9287], ["O", 0.4718, 0.026, 0.643], ["Hf", 0.696, 0.7745, 0.5879], ["Hf", 0.0665, 0.0594, 0.7818], ["Hf", 0.8125, 0.077, 0.6445], ["O", 0.2223, 0.6883, 0.9008], ["O", 0.9289, 0.556, 0.2003], ["O", 0.631, 0.9113, 0.2593], ["O", 0.3169, 0.3123, 0.3009], ["O", 0.7589, 0.1383, 0.2779], ["O", 0.0776, 0.468, 0.6927], ["Hf", 0.7463, 0.4263, 0.8176]]}, "run_times": ["r²SCAN and HSE06 on the channel's crystal in our DFT code (4 atoms): 11 s on 16 vCPUs (Intel Xeon).", "melt, quench and vibrations of the glass with PET-MAD, 6 runs (103 atoms): 1,043 to 2,090 s each on 4 vCPUs (AMD EPYC, Intel Xeon).", "r²SCAN relaxation of the glass in our DFT code, 6 runs (103 atoms): 337 to 747 s each on 16 vCPUs (AMD EPYC, Intel Xeon).", "levels of the glass in our DFT code, once with HSE06 and twice with dielectric-dependent PBE0, 6 runs (103 atoms): 491 to 1,050 s each on 16 vCPUs (AMD EPYC, Intel Xeon).", "melt and quench of the insulator on the channel with PET-MAD, 10 runs (285 atoms): 901 to 3,392 s each on 16 vCPUs (AMD EPYC, Intel Xeon).", "r²SCAN relaxation of the stack in our DFT code, 10 runs (375 atoms): 395 to 2,029 s each on 16 vCPUs (AMD EPYC, Intel Xeon)."]}